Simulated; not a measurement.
{"formula": "Na(NO3)2(O2)", "space_group": "P-1", "property": "effective masses", "method": {"name": "r²SCAN+rVV10 without spin–orbit coupling or phonons, as the bare bands' conductivity masses, averaged over each edge's carriers at 300 K", "program": "The DFT code and BoltzTraP2 26.3.1"}, "notes": ["A carrier's mass is the harmonic mean over directions.", "The distance to the next band is the least at one k-point, among the states within 0.1 eV of the edge.", "The moments are held in their order, which a real crystal may have lost at 300 K. Another order, even of nearly the same energy, can halve or double a heavy mass.", "Values are capped at 50 mₑ. A heavier mass is only rough, and the interpolation's noise can make it far too light.", "The remaining notes are on the crystal's structure and ground state.", "Where the moments lie on non-metals, the gap in r²SCAN+rVV10 can be far narrower than a hybrid functional's.", "r²SCAN+rVV10 can choose the wrong magnetic order, or give one to a crystal that really has none."], "caution": "Some of these results are doubtful; see the notes after them.", "structure": {"cell": {"a": 3.632, "b": 4.811, "c": 8.305, "alpha": 101.13, "beta": 85.56, "gamma": 107.42}, "sites": [["Na", "1a", 0, 0, 0], ["N", "2i", 0.4209, 0.4929, 0.7809], ["O", "2i", 0.1903, 0.2397, 0.7716], ["O", "2i", 0.36, 0.9183, 0.5225], ["O", "2i", 0.3955, 0.6913, 0.8999], ["O", "2i", 0.3236, 0.4506, 0.3257]], "relaxed_in": "r²SCAN+rVV10", "starting_structure": "a calculated one from the Alexandria database"}, "values": {"electron_mass_mₑ": 15, "electron_masses_by_direction_mₑ": {"along [1−1−1]": 5.0, "at 6° from [110]": "over 50", "at 21° from [1−11]": "over 50"}, "electron_mass_within_layers_mₑ": 30, "electron_density_of_states_mass_mₑ": 20, "effective_density_of_conduction_states_at_300_K_per_cm3": 2.3e+21, "distance_to_the_next_conduction_band_of_its_spin_eV": 1.37, "hole_mass_mₑ": 6.3, "hole_masses_by_direction_mₑ": {"at 10° from [1−1−1]": 2.9, "at 15° from [110]": 7.7, "at 20° from [1−11]": "over 50"}, "hole_mass_within_layers_mₑ": 8.2, "hole_density_of_states_mass_mₑ": 9.4, "effective_density_of_valence_states_at_300_K_per_cm3": 7.2e+20, "distance_to_the_next_valence_band_of_its_spin_eV": 0.4}, "ground_state": {"method": "r²SCAN+rVV10", "program": "dft", "energy_above_hull_meV_per_atom": 65, "magnetic_order": "antiferromagnetic"}, "notes_on_the_results": {"notes": ["Electrons: 4.95 mₑ along [1−1−1], 270 at 6° from [110] and 5300 at 21° from [1−11], with a harmonic mean of 14.6. Within the layers the mass runs from 16.0 mₑ at 5° from [1−10] to 280 at 11° from [110], with a harmonic mean of 30.2, or 24.2 with the heavier counted as 50. Their density-of-states mass, with all bands and valleys, is 20.2 mₑ. At the edge's own wavevector, the next band of its spin lies 1.42 eV higher. Among the states within 0.1 eV of the edge, that vertical distance falls to about 1.37 eV.", "Holes: 2.91 mₑ at 10° from [1−1−1], 7.67 at 15° from [110] and 1200 at 20° from [1−11], with a harmonic mean of 6.32. Within the layers the mass runs from 6.28 mₑ at 10° from the normal to the ac plane to 11.7 along a, with a harmonic mean of 8.18. Their density-of-states mass, with all bands and valleys, is 9.36 mₑ. At the edge's own wavevector, the next band of its spin lies 0.44 eV lower. Among the states within 0.1 eV of the edge, that vertical distance falls to about 0.40 eV.", "The magnetic cell is twice as large as the crystal's primitive cell. That folds the bands, so the next band can be the same one, brought from another wavevector.", "The remaining notes are on the crystal's structure and ground state.", "The crystal's relaxation moved far from the starting structure."], "on_the_method": {"known_error": "We have no test on magnets or on bands as narrow as its electrons' and holes', whose masses depend strongly on the functional, and whose real carriers often hop as small polarons."}}, "run_times": {"this_property": ["r²SCAN+rVV10 single point with band energies, 4 runs (22 atoms, 160 k-points, spin-polarised): from 22 s (bands at 98 k-points) to 56 s (bands at 285 k-points) on 16 vCPUs (Intel Xeon), summing to 2.5 min.", "BoltzTraP2, band interpolation and Boltzmann transport (22 atoms, 6 bands, 359 irreducible k-points): 4 s on 4 vCPUs (AMD EPYC).", "Together these used 41 vCPU-minutes."]}}